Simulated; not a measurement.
{"material": "amorphous Ho₀.₇Hf₀.₃O₁.₆₅ on 4H-SiC", "family": "amorphous insulators on GaN and silicon carbide", "design": {"channel": "4H-SiC", "host": "Ho", "guest": "Hf", "share": 0.3, "nitrogen": 0}, "what": "one periodic stack of partly crystallised Ho₀.₇Hf₀.₃O₁.₆₅ and 4H-SiC(0001), with two interfaces", "formula": "Hf10Ho24C120H24O68Si120", "method": "Quenched from the melt with the learned potential PET-MAD, and partly relaxed in r²SCAN (our DFT code) with the channel's inner planes held. The barriers use this stack's line-up, HSE06 edges for the channel, and dielectric-dependent PBE0 edges for the vibrating glass. The channel is two mirrored halves, whose backs are capped with hydrogen and face each other across a gap.", "check_against_measurements": {"summary": "Barriers for holes were compared with 18 photoemission values from three groups, mostly of simple oxides on GaN. A change of insulator within one group's values was 0.63 eV off, against 1.03 eV for predicting no change, but among the metal oxides alone it was hardly better than predicting no change. Barriers for electrons failed the same check (1.6 eV off, no better than no change), and oxynitrides, the interface's own dipole and the other properties are unchecked.", "properties": {"barrier for holes": {"bar": "missed, with an error in a change of 0.63 eV, where 0.5 was allowed and predicting no change gives 1.03", "least_change_taken_as_resolved": "0.65 eV"}}, "failed": {"barrier for electrons": "an error in a change of 1.63 eV, against a bar of 0.50 and 1.60 for predicting no change"}}, "known_limit": "Against 12 measured cases on GaN and SiC, ten of this method's conduction edges were within about 0.8 eV, as often high as low. MgO's was about 3 eV too low, and that of an oxide of Al and Ti 1.5 eV too high. So a change in the barrier for electrons between insulators was no better than predicting none. Where our DFT code holds a lanthanide's 4f shell in the core, it uses pslibrary's PAW files with an added f projector. That projector was set by agreement with VASP, so a repeat in VASP isn't wholly independent.", "caveats": ["The learned potential treated Ho as Y. DFT has Ho with its 4f shell in the core, so the edges leave out any 4f levels.", "By our own rule, a cell is partly crystallised if its cations' strongest Bragg peak is over half a perfect crystal's. Glassy ones have 0.15 to 0.4 of it, and some lie between.", "The hybrid's gaps of these glasses can miss those of real films by about 2 eV either way. Silica's is 9.9 eV against a measured 8.9 (Afanas'ev and Stesmans, 2000), and MgO's barriers on GaN are 2.3 eV for holes and 0.1 for electrons, against a measured 1.2 and 2.8 (Supardan and colleagues, 2019)."], "quench_ps": 13.8, "partly_crystallised": true, "strongest_bragg_peak_of_the_cations": 0.559, "barriers_ev": {"electrons": 0.089, "holes": 2.577}, "r2scan_gap_at_one_k_point_ev": 2.547, "largest_force_left_ev_angstrom": 0.091, "structure_from_learned_potential": {"lattice_angstrom": [[9.228, 5.328, 0.0], [-9.228, 5.328, 0.0], [0.0, 0.0, 44.787]], "sites_fractional": [["Si", 0.999, 0.4994, 0.6099], ["Si", 0.164, 0.8292, 0.6114], ["Si", 0.996, 0.9977, 0.6116], ["Si", 0.1655, 0.3318, 0.6142], ["Si", 0.3301, 0.6649, 0.6116], ["Si", 0.3289, 0.1613, 0.6124], ["Si", 0.5001, 0.4966, 0.6141], ["Si", 0.6694, 0.8363, 0.612], ["Si", 0.4986, 0.9989, 0.6118], ["Si", 0.6656, 0.3281, 0.6102], ["Si", 0.8292, 0.6621, 0.6129], ["Si", 0.8337, 0.1679, 0.6102], ["C", 0.1654, 0.665, 0.5969], ["C", 0.331, 0.9968, 0.5979], ["C", 0.1643, 0.165, 0.5986], ["C", 0.3333, 0.4981, 0.5995], ["C", 0.4992, 0.8316, 0.5985], ["C", 0.4974, 0.3297, 0.5986], ["C", 0.6645, 0.6655, 0.599], ["C", 0.8331, 0.0008, 0.5971], ["C", 0.6652, 0.1627, 0.5967], ["C", 0.8312, 0.4981, 0.5973], ["C", 0.9968, 0.8303, 0.5985], ["C", 0.0013, 0.3335, 0.5976], ["Si", 0.1666, 0.6666, 0.5552], ["Si", 0.3329, 0.9996, 0.5557], ["Si", 0.1663, 0.1667, 0.5561], ["Si", 0.3335, 0.4995, 0.5565], ["Si", 0.4999, 0.8329, 0.5559], ["Si", 0.4991, 0.3328, 0.5561], ["Si", 0.6659, 0.6662, 0.5563], ["Si", 0.8333, 0.0001, 0.5553], ["Si", 0.6662, 0.1657, 0.5551], ["Si", 0.8329, 0.5, 0.5554], ["Si", 0.9992, 0.8328, 0.556], ["Si", 0.0007, 0.3334, 0.5556], ["C", 0.1667, 0.5, 0.5417], ["C", 0.3333, 0.8333, 0.5417], ["C", 0.1667, 1.0, 0.5417], ["C", 0.3333, 0.3333, 0.5417], ["C", 0.5, 0.6667, 0.5417], ["C", 0.5, 0.1667, 0.5417], ["C", 0.6667, 0.5, 0.5417], ["C", 0.8333, 0.8333, 0.5417], ["C", 0.6667, 1.0, 0.5417], ["C", 0.8333, 0.3333, 0.5417], ["C", 0.0, 0.6667, 0.5417], ["C", 0.0, 0.1667, 0.5417], ["Si", 0.1667, 0.5, 0.4994], ["Si", 0.3333, 0.8333, 0.4994], ["Si", 0.1667, 1.0, 0.4994], ["Si", 0.3333, 0.3333, 0.4994], ["Si", 0.5, 0.6667, 0.4994], ["Si", 0.5, 0.1667, 0.4994], ["Si", 0.6667, 0.5, 0.4994], ["Si", 0.8333, 0.8333, 0.4994], ["Si", 0.6667, 1.0, 0.4994], ["Si", 0.8333, 0.3333, 0.4994], ["Si", 0.0, 0.6667, 0.4994], ["Si", 0.0, 0.1667, 0.4994], ["C", 0.1667, 0.6667, 0.4854], ["C", 0.3333, 0.0, 0.4854], ["C", 0.1667, 0.1667, 0.4854], ["C", 0.3333, 0.5, 0.4854], ["C", 0.5, 0.8333, 0.4854], ["C", 0.5, 0.3333, 0.4854], ["C", 0.6667, 0.6667, 0.4854], ["C", 0.8333, 0.0, 0.4854], ["C", 0.6667, 0.1667, 0.4854], ["C", 0.8333, 0.5, 0.4854], ["C", 0.0, 0.8333, 0.4854], ["C", 0.0, 0.3333, 0.4854], ["Si", 0.1667, 0.6667, 0.4432], ["Si", 0.3333, 0.0, 0.4432], ["Si", 0.1667, 0.1667, 0.4432], ["Si", 0.3333, 0.5, 0.4432], ["Si", 0.5, 0.8333, 0.4432], ["Si", 0.5, 0.3333, 0.4432], ["Si", 0.6667, 0.6667, 0.4432], ["Si", 0.8333, 0.0, 0.4432], ["Si", 0.6667, 0.1667, 0.4432], ["Si", 0.8333, 0.5, 0.4432], ["Si", 0.0, 0.8333, 0.4432], ["Si", 0.0, 0.3333, 0.4432], ["C", 1.0, 0.5, 0.4293], ["C", 0.1667, 0.8333, 0.4293], ["C", 0.0, 0.0, 0.4293], ["C", 0.1667, 0.3333, 0.4293], ["C", 0.3333, 0.6667, 0.4293], ["C", 0.3333, 0.1667, 0.4293], ["C", 0.5, 0.5, 0.4293], ["C", 0.6667, 0.8333, 0.4293], ["C", 0.5, 1.0, 0.4293], ["C", 0.6667, 0.3333, 0.4293], ["C", 0.8333, 0.6667, 0.4293], ["C", 0.8333, 0.1667, 0.4293], ["Si", 1.0, 0.5, 0.387], ["Si", 0.1667, 0.8333, 0.387], ["Si", 0.0, 0.0, 0.387], ["Si", 0.1667, 0.3333, 0.387], ["Si", 0.3333, 0.6667, 0.387], ["Si", 0.3333, 0.1667, 0.387], ["Si", 0.5, 0.5, 0.387], ["Si", 0.6667, 0.8333, 0.387], ["Si", 0.5, 1.0, 0.387], ["Si", 0.6667, 0.3333, 0.387], ["Si", 0.8333, 0.6667, 0.387], ["Si", 0.8333, 0.1667, 0.387], ["C", 0.1667, 0.6667, 0.3729], ["C", 0.3333, 0.0, 0.3729], ["C", 0.1667, 0.1667, 0.3729], ["C", 0.3333, 0.5, 0.3729], ["C", 0.5, 0.8333, 0.3729], ["C", 0.5, 0.3333, 0.3729], ["C", 0.6667, 0.6667, 0.3729], ["C", 0.8333, 0.0, 0.3729], ["C", 0.6667, 0.1667, 0.3729], ["C", 0.8333, 0.5, 0.3729], ["C", 0.0, 0.8333, 0.3729], ["C", 0.0, 0.3333, 0.3729], ["H", 0.1667, 0.6667, 0.349], ["H", 0.3333, 0.0, 0.349], ["H", 0.1667, 0.1667, 0.349], ["H", 0.3333, 0.5, 0.349], ["H", 0.5, 0.8333, 0.349], ["H", 0.5, 0.3333, 0.349], ["H", 0.6667, 0.6667, 0.349], ["H", 0.8333, 0.0, 0.349], ["H", 0.6667, 0.1667, 0.349], ["H", 0.8333, 0.5, 0.349], ["H", 0.0, 0.8333, 0.349], ["H", 0.0, 0.3333, 0.349], ["Si", 0.9957, 0.4998, 0.9995], ["Si", 0.1618, 0.832, 0.0003], ["Si", 0.9984, 0.0027, 0.9998], ["Si", 0.1684, 0.337, 0.9995], ["Si", 0.3368, 0.6717, 0.9987], ["Si", 0.3241, 0.1601, 0.9992], ["Si", 0.5019, 0.5042, 0.9991], ["Si", 0.6668, 0.8334, 0.0007], ["Si", 0.4965, 0.0032, 1.0], ["Si", 0.6669, 0.3362, 0.0001], ["Si", 0.8319, 0.6691, 0.9993], ["Si", 0.8312, 0.1691, 0.9998], ["C", 0.1657, 0.6661, 0.0131], ["C", 0.3287, 0.9982, 0.0142], ["C", 0.1638, 0.1677, 0.0141], ["C", 0.3357, 0.5041, 0.0131], ["C", 0.5013, 0.8369, 0.0137], ["C", 0.4956, 0.3322, 0.0124], ["C", 0.6663, 0.6677, 0.0143], ["C", 0.8321, 0.002, 0.0135], ["C", 0.6656, 0.1691, 0.014], ["C", 0.8322, 0.503, 0.0139], ["C", 0.9972, 0.8353, 0.0139], ["C", 0.9989, 0.3348, 0.0135], ["Si", 0.1666, 0.6664, 0.0558], ["Si", 0.3324, 0.9997, 0.0562], ["Si", 0.1662, 0.1667, 0.0561], ["Si", 0.334, 0.5009, 0.0557], ["Si", 0.5001, 0.8337, 0.056], ["Si", 0.4989, 0.333, 0.0555], ["Si", 0.6665, 0.6666, 0.0563], ["Si", 0.8332, 0.0005, 0.0561], ["Si", 0.6666, 0.1672, 0.0562], ["Si", 0.8333, 0.5007, 0.0561], ["Si", 0.9995, 0.8337, 0.0561], ["Si", 0.9998, 0.3336, 0.0559], ["C", 0.1667, 0.5, 0.0702], ["C", 0.3333, 0.8333, 0.0702], ["C", 0.1667, 1.0, 0.0702], ["C", 0.3333, 0.3333, 0.0702], ["C", 0.5, 0.6667, 0.0702], ["C", 0.5, 0.1667, 0.0702], ["C", 0.6667, 0.5, 0.0702], ["C", 0.8333, 0.8333, 0.0702], ["C", 0.6667, 1.0, 0.0702], ["C", 0.8333, 0.3333, 0.0702], ["C", 0.0, 0.6667, 0.0702], ["C", 0.0, 0.1667, 0.0702], ["Si", 0.1667, 0.5, 0.1124], ["Si", 0.3333, 0.8333, 0.1124], ["Si", 0.1667, 1.0, 0.1124], ["Si", 0.3333, 0.3333, 0.1124], ["Si", 0.5, 0.6667, 0.1124], ["Si", 0.5, 0.1667, 0.1124], ["Si", 0.6667, 0.5, 0.1124], ["Si", 0.8333, 0.8333, 0.1124], ["Si", 0.6667, 1.0, 0.1124], ["Si", 0.8333, 0.3333, 0.1124], ["Si", 0.0, 0.6667, 0.1124], ["Si", 0.0, 0.1667, 0.1124], ["C", 0.1667, 0.6667, 0.1265], ["C", 0.3333, 0.0, 0.1265], ["C", 0.1667, 0.1667, 0.1265], ["C", 0.3333, 0.5, 0.1265], ["C", 0.5, 0.8333, 0.1265], ["C", 0.5, 0.3333, 0.1265], ["C", 0.6667, 0.6667, 0.1265], ["C", 0.8333, 0.0, 0.1265], ["C", 0.6667, 0.1667, 0.1265], ["C", 0.8333, 0.5, 0.1265], ["C", 0.0, 0.8333, 0.1265], ["C", 0.0, 0.3333, 0.1265], ["Si", 0.1667, 0.6667, 0.1687], ["Si", 0.3333, 0.0, 0.1687], ["Si", 0.1667, 0.1667, 0.1687], ["Si", 0.3333, 0.5, 0.1687], ["Si", 0.5, 0.8333, 0.1687], ["Si", 0.5, 0.3333, 0.1687], ["Si", 0.6667, 0.6667, 0.1687], ["Si", 0.8333, 0.0, 0.1687], ["Si", 0.6667, 0.1667, 0.1687], ["Si", 0.8333, 0.5, 0.1687], ["Si", 0.0, 0.8333, 0.1687], ["Si", 0.0, 0.3333, 0.1687], ["C", 1.0, 0.5, 0.1826], ["C", 0.1667, 0.8333, 0.1826], ["C", 0.0, 0.0, 0.1826], ["C", 0.1667, 0.3333, 0.1826], ["C", 0.3333, 0.6667, 0.1826], ["C", 0.3333, 0.1667, 0.1826], ["C", 0.5, 0.5, 0.1826], ["C", 0.6667, 0.8333, 0.1826], ["C", 0.5, 1.0, 0.1826], ["C", 0.6667, 0.3333, 0.1826], ["C", 0.8333, 0.6667, 0.1826], ["C", 0.8333, 0.1667, 0.1826], ["Si", 1.0, 0.5, 0.2249], ["Si", 0.1667, 0.8333, 0.2249], ["Si", 0.0, 0.0, 0.2249], ["Si", 0.1667, 0.3333, 0.2249], ["Si", 0.3333, 0.6667, 0.2249], ["Si", 0.3333, 0.1667, 0.2249], ["Si", 0.5, 0.5, 0.2249], ["Si", 0.6667, 0.8333, 0.2249], ["Si", 0.5, 1.0, 0.2249], ["Si", 0.6667, 0.3333, 0.2249], ["Si", 0.8333, 0.6667, 0.2249], ["Si", 0.8333, 0.1667, 0.2249], ["C", 0.1667, 0.6667, 0.239], ["C", 0.3333, 0.0, 0.239], ["C", 0.1667, 0.1667, 0.239], ["C", 0.3333, 0.5, 0.239], ["C", 0.5, 0.8333, 0.239], ["C", 0.5, 0.3333, 0.239], ["C", 0.6667, 0.6667, 0.239], ["C", 0.8333, 0.0, 0.239], ["C", 0.6667, 0.1667, 0.239], ["C", 0.8333, 0.5, 0.239], ["C", 0.0, 0.8333, 0.239], ["C", 0.0, 0.3333, 0.239], ["H", 0.1667, 0.6667, 0.2628], ["H", 0.3333, 0.0, 0.2628], ["H", 0.1667, 0.1667, 0.2628], ["H", 0.3333, 0.5, 0.2628], ["H", 0.5, 0.8333, 0.2628], ["H", 0.5, 0.3333, 0.2628], ["H", 0.6667, 0.6667, 0.2628], ["H", 0.8333, 0.0, 0.2628], ["H", 0.6667, 0.1667, 0.2628], ["H", 0.8333, 0.5, 0.2628], ["H", 0.0, 0.8333, 0.2628], ["H", 0.0, 0.3333, 0.2628], ["O", 0.696, 0.9051, 0.7059], ["Ho", 0.1823, 0.179, 0.8552], ["Ho", 0.7292, 0.9867, 0.8662], ["O", 0.6718, 0.3427, 0.9635], ["O", 0.391, 0.1573, 0.8495], ["O", 0.6853, 0.8601, 0.6485], ["Ho", 0.4102, 0.5998, 0.7434], ["O", 0.861, 0.9139, 0.7696], ["O", 0.8264, 0.6765, 0.9627], ["Ho", 0.8736, 0.7191, 0.8613], ["O", 0.207, 0.6584, 0.8631], ["O", 0.816, 0.6464, 0.6492], ["O", 0.5065, 0.4879, 0.6509], ["O", 0.3125, 0.1593, 0.7058], ["Ho", 0.8177, 0.3322, 0.9277], ["O", 0.172, 0.3382, 0.9636], ["O", 0.5512, 0.8149, 0.7635], ["Ho", 0.3063, 0.8704, 0.7431], ["Ho", 0.6752, 0.0378, 0.7422], ["O", 0.1291, 0.1149, 0.8041], ["Hf", 0.1569, 0.661, 0.6783], ["O", 0.9165, 0.22, 0.7636], ["Ho", 0.515, 0.0631, 0.8134], ["O", 0.3193, 0.6828, 0.7074], ["O", 0.0196, 0.0779, 0.7055], ["O", 0.5961, 0.2348, 0.909], ["O", 0.9265, 0.7206, 0.8113], ["O", 0.0557, 0.4556, 0.8178], ["Hf", 0.1051, 0.9142, 0.8063], ["Ho", 0.0371, 0.4569, 0.7489], ["O", 0.4982, 0.0513, 0.7665], ["O", 0.8, 0.1155, 0.9076], ["O", 0.9828, 0.9939, 0.6484], ["O", 0.7041, 0.2847, 0.8181], ["O", 0.8268, 0.7203, 0.7098], ["O", 0.1441, 0.8213, 0.9637], ["O", 0.7424, 0.8084, 0.844], ["O", 0.4947, 0.0095, 0.9639], ["O", 0.1662, 0.3313, 0.6505], ["O", 0.5234, 0.9811, 0.8609], ["Ho", 0.2627, 0.6577, 0.8144], ["Hf", 0.0689, 0.4397, 0.867], ["O", 0.308, 0.1433, 0.9628], ["Ho", 0.2929, 0.9134, 0.8675], ["O", 0.8094, 0.1864, 0.7023], ["Ho", 0.4838, 0.3097, 0.9379], ["Ho", 0.4947, 0.1642, 0.6818], ["O", 0.0097, 0.4886, 0.7023], ["O", 0.999, 0.0065, 0.9624], ["O", 0.8839, 0.7929, 0.9091], ["Ho", 0.0679, 0.1315, 0.7544], ["O", 0.9845, 0.4978, 0.9627], ["Ho", 0.1318, 0.9734, 0.6811], ["Hf", 0.6825, 0.6797, 0.9328], ["O", 0.6734, 0.3146, 0.6464], ["Ho", 0.619, 0.9621, 0.9356], ["O", 0.4713, 0.6667, 0.8184], ["Hf", 0.8804, 0.7404, 0.7515], ["Hf", 0.8515, 0.0358, 0.6787], ["O", 0.6985, 0.0066, 0.8118], ["Ho", 0.8861, 0.2323, 0.8114], ["Ho", 0.7514, 0.5005, 0.7996], ["Hf", 0.6768, 0.5617, 0.6841], ["O", 0.4995, 0.0025, 0.6484], ["O", 0.6595, 0.5219, 0.8433], ["O", 0.6047, 0.7825, 0.9018], ["O", 0.5223, 0.516, 0.9619], ["O", 0.345, 0.6854, 0.9622], ["O", 0.0634, 0.4165, 0.9118], ["O", 0.8943, 0.5565, 0.7604], ["Ho", 0.2899, 0.3423, 0.6897], ["O", 0.0001, 0.503, 0.647], ["O", 0.6926, 0.3901, 0.6978], ["Ho", 0.5036, 0.835, 0.6781], ["O", 0.8722, 0.4397, 0.8756], ["O", 0.6782, 0.6318, 0.7744], ["O", 0.2742, 0.8783, 0.8132], ["O", 0.0888, 0.9224, 0.8522], ["O", 0.3205, 0.1476, 0.6491], ["Ho", 0.0272, 0.1982, 0.9316], ["O", 0.8273, 0.167, 0.9626], ["O", 0.2068, 0.374, 0.7368], ["O", 0.2679, 0.4165, 0.8628], ["O", 0.4862, 0.9897, 0.7092], ["O", 0.235, 0.6461, 0.7655], ["O", 0.9683, 0.2042, 0.8543], ["O", 0.5897, 0.5084, 0.9033], ["O", 0.1389, 0.1003, 0.9056], ["O", 0.1028, 0.8976, 0.76], ["Hf", 0.0769, 0.9178, 0.931], ["O", 0.3183, 0.6725, 0.6484], ["Ho", 0.168, 0.6467, 0.9357], ["Ho", 0.626, 0.3218, 0.8653], ["Ho", 0.5046, 0.5926, 0.864], ["O", 0.15, 0.8055, 0.7054], ["O", 0.1576, 0.8173, 0.6481], ["O", 0.4976, 0.5297, 0.7076], ["Hf", 0.6711, 0.8047, 0.7977], ["Hf", 0.8417, 0.349, 0.6761], ["O", 0.8408, 0.1796, 0.6473], ["O", 0.6703, 0.8269, 0.9632], ["O", 0.1824, 0.8334, 0.9086]]}, "structure_after_r2scan": {"lattice_angstrom": [[9.228, 5.328, 0.0], [-9.228, 5.328, 0.0], [0.0, 0.0, 44.787]], "sites_fractional": [["Si", 0.0003, 0.5005, 0.6103], ["Si", 0.1645, 0.8304, 0.6116], ["Si", 0.9977, 0.9987, 0.612], ["Si", 0.1668, 0.3324, 0.6145], ["Si", 0.3315, 0.6661, 0.6122], ["Si", 0.3306, 0.1622, 0.6126], ["Si", 0.5008, 0.4968, 0.6144], ["Si", 0.6704, 0.8372, 0.6125], ["Si", 0.4993, 0.0001, 0.612], ["Si", 0.6674, 0.3291, 0.6107], ["Si", 0.8299, 0.6628, 0.6131], ["Si", 0.8349, 0.1689, 0.6107], ["C", 0.1666, 0.6661, 0.5973], ["C", 0.3318, 0.9976, 0.598], ["C", 0.1657, 0.1658, 0.5989], ["C", 0.3343, 0.4991, 0.5999], ["C", 0.5002, 0.8327, 0.5989], ["C", 0.4991, 0.3307, 0.5989], ["C", 0.6652, 0.6662, 0.5993], ["C", 0.8344, 0.0017, 0.5976], ["C", 0.6663, 0.1635, 0.5971], ["C", 0.8325, 0.4989, 0.5977], ["C", 0.9973, 0.831, 0.5988], ["C", 0.0023, 0.3343, 0.598], ["Si", 0.1668, 0.6666, 0.5554], ["Si", 0.333, 0.9996, 0.5558], ["Si", 0.1665, 0.1667, 0.5563], ["Si", 0.3336, 0.4996, 0.5567], ["Si", 0.5, 0.833, 0.5561], ["Si", 0.4995, 0.3329, 0.5562], ["Si", 0.666, 0.6663, 0.5564], ["Si", 0.8335, 0.0003, 0.5556], ["Si", 0.6664, 0.1657, 0.5553], ["Si", 0.8331, 0.5, 0.5556], ["Si", 0.9992, 0.8328, 0.5561], ["Si", 0.0009, 0.3334, 0.5558], ["C", 0.1667, 0.5, 0.5417], ["C", 0.3333, 0.8333, 0.5417], ["C", 0.1667, 1.0, 0.5417], ["C", 0.3333, 0.3333, 0.5417], ["C", 0.5, 0.6667, 0.5417], ["C", 0.5, 0.1667, 0.5417], ["C", 0.6667, 0.5, 0.5417], ["C", 0.8333, 0.8333, 0.5417], ["C", 0.6667, 1.0, 0.5417], ["C", 0.8333, 0.3333, 0.5417], ["C", 0.0, 0.6667, 0.5417], ["C", 0.0, 0.1667, 0.5417], ["Si", 0.1667, 0.5, 0.4994], ["Si", 0.3333, 0.8333, 0.4994], ["Si", 0.1667, 1.0, 0.4994], ["Si", 0.3333, 0.3333, 0.4994], ["Si", 0.5, 0.6667, 0.4994], ["Si", 0.5, 0.1667, 0.4994], ["Si", 0.6667, 0.5, 0.4994], ["Si", 0.8333, 0.8333, 0.4994], ["Si", 0.6667, 1.0, 0.4994], ["Si", 0.8333, 0.3333, 0.4994], ["Si", 0.0, 0.6667, 0.4994], ["Si", 0.0, 0.1667, 0.4994], ["C", 0.1667, 0.6667, 0.4854], ["C", 0.3333, 0.0, 0.4854], ["C", 0.1667, 0.1667, 0.4854], ["C", 0.3333, 0.5, 0.4854], ["C", 0.5, 0.8333, 0.4854], ["C", 0.5, 0.3333, 0.4854], ["C", 0.6667, 0.6667, 0.4854], ["C", 0.8333, 0.0, 0.4854], ["C", 0.6667, 0.1667, 0.4854], ["C", 0.8333, 0.5, 0.4854], ["C", 0.0, 0.8333, 0.4854], ["C", 0.0, 0.3333, 0.4854], ["Si", 0.1667, 0.6667, 0.4432], ["Si", 0.3333, 0.0, 0.4432], ["Si", 0.1667, 0.1667, 0.4432], ["Si", 0.3333, 0.5, 0.4432], ["Si", 0.5, 0.8333, 0.4432], ["Si", 0.5, 0.3333, 0.4432], ["Si", 0.6667, 0.6667, 0.4432], ["Si", 0.8333, 0.0, 0.4432], ["Si", 0.6667, 0.1667, 0.4432], ["Si", 0.8333, 0.5, 0.4432], ["Si", 0.0, 0.8333, 0.4432], ["Si", 0.0, 0.3333, 0.4432], ["C", 1.0, 0.5, 0.4293], ["C", 0.1667, 0.8333, 0.4293], ["C", 0.0, 0.0, 0.4293], ["C", 0.1667, 0.3333, 0.4293], ["C", 0.3333, 0.6667, 0.4293], ["C", 0.3333, 0.1667, 0.4293], ["C", 0.5, 0.5, 0.4293], ["C", 0.6667, 0.8333, 0.4293], ["C", 0.5, 1.0, 0.4293], ["C", 0.6667, 0.3333, 0.4293], ["C", 0.8333, 0.6667, 0.4293], ["C", 0.8333, 0.1667, 0.4293], ["Si", 1.0, 0.5, 0.387], ["Si", 0.1667, 0.8333, 0.387], ["Si", 0.0, 0.0, 0.387], ["Si", 0.1667, 0.3333, 0.387], ["Si", 0.3333, 0.6667, 0.387], ["Si", 0.3333, 0.1667, 0.387], ["Si", 0.5, 0.5, 0.387], ["Si", 0.6667, 0.8333, 0.387], ["Si", 0.5, 1.0, 0.387], ["Si", 0.6667, 0.3333, 0.387], ["Si", 0.8333, 0.6667, 0.387], ["Si", 0.8333, 0.1667, 0.387], ["C", 0.1667, 0.6667, 0.3729], ["C", 0.3333, 0.0, 0.3729], ["C", 0.1667, 0.1667, 0.3729], ["C", 0.3333, 0.5, 0.3729], ["C", 0.5, 0.8333, 0.3729], ["C", 0.5, 0.3333, 0.3729], ["C", 0.6667, 0.6667, 0.3729], ["C", 0.8333, 0.0, 0.3729], ["C", 0.6667, 0.1667, 0.3729], ["C", 0.8333, 0.5, 0.3729], ["C", 0.0, 0.8333, 0.3729], ["C", 0.0, 0.3333, 0.3729], ["H", 0.1667, 0.6667, 0.349], ["H", 0.3333, 0.0, 0.349], ["H", 0.1667, 0.1667, 0.349], ["H", 0.3333, 0.5, 0.349], ["H", 0.5, 0.8333, 0.349], ["H", 0.5, 0.3333, 0.349], ["H", 0.6667, 0.6667, 0.349], ["H", 0.8333, 0.0, 0.349], ["H", 0.6667, 0.1667, 0.349], ["H", 0.8333, 0.5, 0.349], ["H", 0.0, 0.8333, 0.349], ["H", 0.0, 0.3333, 0.349], ["Si", 0.9965, 0.4992, 0.9995], ["Si", 0.163, 0.8314, 0.0002], ["Si", 0.9998, 0.0019, 0.9998], ["Si", 0.1684, 0.3355, 0.9996], ["Si", 0.3364, 0.6698, 0.9989], ["Si", 0.3264, 0.1607, 0.9991], ["Si", 0.5026, 0.5029, 0.9992], ["Si", 0.6668, 0.8324, 0.0007], ["Si", 0.4978, 0.0019, 0.9997], ["Si", 0.6684, 0.3353, 0.0001], ["Si", 0.8328, 0.6686, 0.9994], ["Si", 0.8322, 0.168, 0.9997], ["C", 0.166, 0.6655, 0.0132], ["C", 0.3302, 0.9978, 0.0139], ["C", 0.1651, 0.1671, 0.014], ["C", 0.3359, 0.5026, 0.0131], ["C", 0.5013, 0.8355, 0.0136], ["C", 0.4976, 0.3319, 0.0125], ["C", 0.6668, 0.6671, 0.0142], ["C", 0.8329, 0.001, 0.0133], ["C", 0.6664, 0.1681, 0.0139], ["C", 0.8331, 0.5025, 0.0139], ["C", 0.9985, 0.8347, 0.0138], ["C", 0.9994, 0.3341, 0.0135], ["Si", 0.1666, 0.6661, 0.0557], ["Si", 0.3326, 0.9995, 0.056], ["Si", 0.1663, 0.1665, 0.056], ["Si", 0.334, 0.5006, 0.0557], ["Si", 0.5001, 0.8335, 0.0559], ["Si", 0.4991, 0.3328, 0.0555], ["Si", 0.6665, 0.6665, 0.0562], ["Si", 0.8334, 0.0003, 0.056], ["Si", 0.6667, 0.1669, 0.056], ["Si", 0.8334, 0.5006, 0.0561], ["Si", 0.9996, 0.8336, 0.056], ["Si", 0.9997, 0.3334, 0.0558], ["C", 0.1667, 0.5, 0.0702], ["C", 0.3333, 0.8333, 0.0702], ["C", 0.1667, 1.0, 0.0702], ["C", 0.3333, 0.3333, 0.0702], ["C", 0.5, 0.6667, 0.0702], ["C", 0.5, 0.1667, 0.0702], ["C", 0.6667, 0.5, 0.0702], ["C", 0.8333, 0.8333, 0.0702], ["C", 0.6667, 1.0, 0.0702], ["C", 0.8333, 0.3333, 0.0702], ["C", 0.0, 0.6667, 0.0702], ["C", 0.0, 0.1667, 0.0702], ["Si", 0.1667, 0.5, 0.1124], ["Si", 0.3333, 0.8333, 0.1124], ["Si", 0.1667, 1.0, 0.1124], ["Si", 0.3333, 0.3333, 0.1124], ["Si", 0.5, 0.6667, 0.1124], ["Si", 0.5, 0.1667, 0.1124], ["Si", 0.6667, 0.5, 0.1124], ["Si", 0.8333, 0.8333, 0.1124], ["Si", 0.6667, 1.0, 0.1124], ["Si", 0.8333, 0.3333, 0.1124], ["Si", 0.0, 0.6667, 0.1124], ["Si", 0.0, 0.1667, 0.1124], ["C", 0.1667, 0.6667, 0.1265], ["C", 0.3333, 0.0, 0.1265], ["C", 0.1667, 0.1667, 0.1265], ["C", 0.3333, 0.5, 0.1265], ["C", 0.5, 0.8333, 0.1265], ["C", 0.5, 0.3333, 0.1265], ["C", 0.6667, 0.6667, 0.1265], ["C", 0.8333, 0.0, 0.1265], ["C", 0.6667, 0.1667, 0.1265], ["C", 0.8333, 0.5, 0.1265], ["C", 0.0, 0.8333, 0.1265], ["C", 0.0, 0.3333, 0.1265], ["Si", 0.1667, 0.6667, 0.1687], ["Si", 0.3333, 0.0, 0.1687], ["Si", 0.1667, 0.1667, 0.1687], ["Si", 0.3333, 0.5, 0.1687], ["Si", 0.5, 0.8333, 0.1687], ["Si", 0.5, 0.3333, 0.1687], ["Si", 0.6667, 0.6667, 0.1687], ["Si", 0.8333, 0.0, 0.1687], ["Si", 0.6667, 0.1667, 0.1687], ["Si", 0.8333, 0.5, 0.1687], ["Si", 0.0, 0.8333, 0.1687], ["Si", 0.0, 0.3333, 0.1687], ["C", 1.0, 0.5, 0.1826], ["C", 0.1667, 0.8333, 0.1826], ["C", 0.0, 0.0, 0.1826], ["C", 0.1667, 0.3333, 0.1826], ["C", 0.3333, 0.6667, 0.1826], ["C", 0.3333, 0.1667, 0.1826], ["C", 0.5, 0.5, 0.1826], ["C", 0.6667, 0.8333, 0.1826], ["C", 0.5, 1.0, 0.1826], ["C", 0.6667, 0.3333, 0.1826], ["C", 0.8333, 0.6667, 0.1826], ["C", 0.8333, 0.1667, 0.1826], ["Si", 1.0, 0.5, 0.2249], ["Si", 0.1667, 0.8333, 0.2249], ["Si", 0.0, 0.0, 0.2249], ["Si", 0.1667, 0.3333, 0.2249], ["Si", 0.3333, 0.6667, 0.2249], ["Si", 0.3333, 0.1667, 0.2249], ["Si", 0.5, 0.5, 0.2249], ["Si", 0.6667, 0.8333, 0.2249], ["Si", 0.5, 1.0, 0.2249], ["Si", 0.6667, 0.3333, 0.2249], ["Si", 0.8333, 0.6667, 0.2249], ["Si", 0.8333, 0.1667, 0.2249], ["C", 0.1667, 0.6667, 0.239], ["C", 0.3333, 0.0, 0.239], ["C", 0.1667, 0.1667, 0.239], ["C", 0.3333, 0.5, 0.239], ["C", 0.5, 0.8333, 0.239], ["C", 0.5, 0.3333, 0.239], ["C", 0.6667, 0.6667, 0.239], ["C", 0.8333, 0.0, 0.239], ["C", 0.6667, 0.1667, 0.239], ["C", 0.8333, 0.5, 0.239], ["C", 0.0, 0.8333, 0.239], ["C", 0.0, 0.3333, 0.239], ["H", 0.1667, 0.6667, 0.2628], ["H", 0.3333, 0.0, 0.2628], ["H", 0.1667, 0.1667, 0.2628], ["H", 0.3333, 0.5, 0.2628], ["H", 0.5, 0.8333, 0.2628], ["H", 0.5, 0.3333, 0.2628], ["H", 0.6667, 0.6667, 0.2628], ["H", 0.8333, 0.0, 0.2628], ["H", 0.6667, 0.1667, 0.2628], ["H", 0.8333, 0.5, 0.2628], ["H", 0.0, 0.8333, 0.2628], ["H", 0.0, 0.3333, 0.2628], ["O", 0.6984, 0.9089, 0.7061], ["Ho", 0.1905, 0.1781, 0.8556], ["Ho", 0.7347, 0.985, 0.8665], ["O", 0.6759, 0.3415, 0.9634], ["O", 0.3998, 0.1563, 0.8502], ["O", 0.6857, 0.8612, 0.6491], ["Ho", 0.4111, 0.6039, 0.7428], ["O", 0.872, 0.9149, 0.7712], ["O", 0.8282, 0.6772, 0.9627], ["Ho", 0.8813, 0.7223, 0.8618], ["O", 0.2148, 0.6577, 0.8633], ["O", 0.8165, 0.6471, 0.6496], ["O", 0.5059, 0.4869, 0.6515], ["O", 0.3195, 0.1678, 0.7056], ["Ho", 0.8232, 0.3287, 0.928], ["O", 0.1703, 0.3352, 0.9637], ["O", 0.5612, 0.8159, 0.7632], ["Ho", 0.3126, 0.8694, 0.7431], ["Ho", 0.6785, 0.0399, 0.7422], ["O", 0.1404, 0.1155, 0.8042], ["Hf", 0.1607, 0.6665, 0.6782], ["O", 0.9234, 0.2212, 0.7647], ["Ho", 0.5223, 0.0625, 0.8148], ["O", 0.3266, 0.6922, 0.7082], ["O", 0.0205, 0.0733, 0.7069], ["O", 0.604, 0.2351, 0.9093], ["O", 0.9376, 0.719, 0.8128], ["O", 0.0639, 0.4549, 0.8183], ["Hf", 0.1149, 0.9147, 0.807], ["Ho", 0.0415, 0.4569, 0.7489], ["O", 0.5017, 0.0451, 0.7679], ["O", 0.8068, 0.1152, 0.9075], ["O", 0.987, 0.9961, 0.649], ["O", 0.7111, 0.2838, 0.8192], ["O", 0.8295, 0.7169, 0.7113], ["O", 0.1456, 0.8192, 0.9636], ["O", 0.7493, 0.8075, 0.8444], ["O", 0.4994, 0.0072, 0.9636], ["O", 0.168, 0.3312, 0.651], ["O", 0.5303, 0.9796, 0.8618], ["Ho", 0.2687, 0.6571, 0.8148], ["Hf", 0.0781, 0.4383, 0.8675], ["O", 0.3145, 0.1476, 0.9626], ["Ho", 0.2986, 0.9109, 0.8679], ["O", 0.8192, 0.1926, 0.7035], ["Ho", 0.4914, 0.3101, 0.938], ["Ho", 0.4993, 0.1689, 0.6818], ["O", 0.0141, 0.4961, 0.7031], ["O", 0.0018, 0.0051, 0.9623], ["O", 0.886, 0.7914, 0.9091], ["Ho", 0.0722, 0.1351, 0.7549], ["O", 0.9869, 0.4973, 0.9625], ["Ho", 0.1409, 0.9824, 0.681], ["Hf", 0.6836, 0.6781, 0.9332], ["O", 0.6765, 0.3164, 0.647], ["Ho", 0.6246, 0.9628, 0.9352], ["O", 0.4773, 0.6665, 0.8186], ["Hf", 0.8884, 0.7396, 0.7525], ["Hf", 0.8563, 0.0383, 0.6792], ["O", 0.7049, 0.0071, 0.8132], ["Ho", 0.8916, 0.2334, 0.8123], ["Ho", 0.7626, 0.5029, 0.801], ["Hf", 0.6799, 0.5643, 0.6845], ["O", 0.5001, 0.0055, 0.6489], ["O", 0.6684, 0.5228, 0.8443], ["O", 0.6093, 0.7831, 0.9016], ["O", 0.5247, 0.5132, 0.962], ["O", 0.3424, 0.6809, 0.9623], ["O", 0.0687, 0.4139, 0.9121], ["O", 0.9017, 0.5554, 0.7615], ["Ho", 0.2992, 0.3493, 0.6892], ["O", 0.0028, 0.5056, 0.6475], ["O", 0.6941, 0.3917, 0.6983], ["Ho", 0.5077, 0.843, 0.6782], ["O", 0.8785, 0.435, 0.8761], ["O", 0.6897, 0.6327, 0.7764], ["O", 0.2822, 0.8771, 0.8152], ["O", 0.0964, 0.9239, 0.8528], ["O", 0.324, 0.1496, 0.6494], ["Ho", 0.0307, 0.1954, 0.9317], ["O", 0.8297, 0.1649, 0.9623], ["O", 0.2109, 0.3773, 0.7367], ["O", 0.2773, 0.4161, 0.8633], ["O", 0.495, 0.9979, 0.7099], ["O", 0.2393, 0.647, 0.7658], ["O", 0.9769, 0.2029, 0.8544], ["O", 0.5928, 0.5068, 0.9036], ["O", 0.1419, 0.0994, 0.9056], ["O", 0.1117, 0.8917, 0.761], ["Hf", 0.0791, 0.9156, 0.931], ["O", 0.3225, 0.6761, 0.6492], ["Ho", 0.1691, 0.6442, 0.9359], ["Ho", 0.6344, 0.3221, 0.8659], ["Ho", 0.5141, 0.5934, 0.8642], ["O", 0.1626, 0.8167, 0.7052], ["O", 0.1581, 0.8206, 0.6484], ["O", 0.5012, 0.5347, 0.7079], ["Hf", 0.6775, 0.8055, 0.7979], ["Hf", 0.8465, 0.3525, 0.6765], ["O", 0.8429, 0.1811, 0.648], ["O", 0.6703, 0.8264, 0.9631], ["O", 0.1827, 0.8291, 0.9082]]}, "definitions": "The barrier for holes is the channel's valence edge less the insulator's, and that for electrons is the insulator's conduction edge less the channel's. By our own rule, the glass's valence edge passes over one filled level for every 20 anions, which in oxides usually puts it 0.2 to 0.7 eV under the highest, and with nitrogen can put it further. Its conduction edge passes over up to as many empty levels that are spread over fewer than ten atoms.", "run_times": ["r²SCAN and HSE06 on the channel's crystal in our DFT code (8 atoms): 8 s on 16 vCPUs (Intel Xeon).", "melt, quench and vibrations of the glass with PET-MAD, 6 runs (98 atoms): 1,692 to 2,451 s each on 4 vCPUs (AMD EPYC).", "r²SCAN relaxation of the glass in our DFT code, 6 runs (98 atoms): 206 to 515 s each on 16 vCPUs (Intel Xeon).", "levels of the glass in our DFT code, once with HSE06 and twice with dielectric-dependent PBE0, 6 runs (98 atoms): 301 to 1,038 s each on 16 vCPUs (AMD EPYC, Intel Xeon).", "melt and quench of the insulator on the channel with PET-MAD, 10 runs (270 atoms): 1,234 to 2,832 s each on 16 vCPUs (AMD EPYC).", "r²SCAN relaxation of the stack in our DFT code, 10 runs (366 atoms): 221 to 665 s each on 16 vCPUs (AMD EPYC, Intel Xeon)."]}